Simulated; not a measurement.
{"formula": "Ba3ScGa2O8", "space_group": "C2/m", "property": "refractive index and optical absorption", "method": {"name": "r²SCAN by independent particles, moved to HSE06's gap, without excitons, local fields, phonons or spin–orbit coupling", "program": "dft", "known_error": "We have no test on magnets, and in our tests on 54 other crystals with direct gaps over 1.2 eV, it missed the refractive index measured below the gap by 3% on average."}, "notes": ["The onsets share the error of HSE06's gap. We have no test on such magnets, and in our tests on 44 magnetic insulators of 3d metals HSE06 missed the measured gap by 0.7 eV on average.", "Coordinates of k are in the reciprocal axes of the conventional cell.", "The remaining notes are on the crystal's structure and ground state.", "Where the moments lie on non-metals, the gap in r²SCAN can be far narrower than a hybrid functional's.", "r²SCAN can choose the wrong magnetic order, or give one to a crystal that really has none."], "caution": "Some of these results are doubtful; see the notes after them.", "structure": {"cell": {"a": 10.1, "b": 5.796, "c": 7.427, "beta": 93.19}, "sites": [["Ba", "2a", 0, 0, 0], ["Ba", "4i", 0.3325, 0, 0.3419], ["Sc", "2c", 0, 0, 0.5], ["Ga", "4i", 0.3398, 0, 0.7684], ["O", "4i", 0.1609, 0, 0.7054], ["O", "4i", 0.3854, 0, 0.0106], ["O", "8j", 0.0906, 0.2464, 0.3423]], "relaxed_in": "r²SCAN", "starting_structure": "a calculated one from the Alexandria database"}, "values": {"refractive_index_at_long_wavelengths": 1.94, "electronic_permittivity": 3.75, "refractive_index_at_589_nm": 2.03, "refractive_index_at_589_nm_by_polarisation": {"along b": 1.88, "at 4° from c": 1.98, "nearly perpendicular to the bc plane": 2.21}, "birefringence_at_long_wavelengths": 0.195, "birefringence_at_589_nm": 0.329, "abbe_number": null, "onset_of_direct_absorption_at_1_per_μm_eV": 2.6, "onset_above_band_gap_eV": 0.33, "onset_of_direct_absorption_at_10_per_μm_eV": 2.91, "direct_absorption_at_589_nm_per_μm": 0, "efficiency_of_an_ideal_solar_cell_0.5_μm_thick_by_direct_absorption_percent": 9.0}, "ground_state": {"method": "r²SCAN", "program": "dft", "energy_above_hull_meV_per_atom": 60, "magnetic_order": "ferromagnetic", "kind_of_order_is_decided_in_this_method": false}, "notes_on_the_results": {"notes": ["Every transition is moved up by 1.26 eV, which makes the least direct gap 2.47 eV, as in HSE06. The band gap in HSE06 is 2.28 eV, and without phonons nothing is absorbed between the two.", "The transition across r²SCAN's least direct gap, at a point near k = (0.8, 0, −0.27), is forbidden or nearly so: its Kane energy 2|p|²/m is under 0.01 eV. No transition at that point up to 3.0 eV higher has a mean Kane energy of 1 eV.", "Some polarisation reaches 1 per μm at 2.58 eV, and at 2.85 eV all of them do, a spread of 0.26 eV. The first polarisation lies at 26° from a and the last along b, 90° apart.", "Up to 9 eV, the mean ε₂, smoothed by 0.1 eV, has peaks of 1.8 at 3.0 eV, 2.3 at 3.7 eV, 0.22 at 5.2 eV and 5.0 at 7.7 eV.", "The mean index rises by 0.1550 from 656 to 486 nm, for an Abbe number of 6.6, which doesn't count, since the crystal absorbs at or near those wavelengths.", "Sunlight (AM1.5G) offers 9.3 mA/cm² above the band gap of 2.28 eV, of which a film 500 nm thick on a mirror, with no reflection at its front, absorbs 5.0 by direct transitions. With only the radiative loss of a perfect absorber with that gap, a film's efficiency would be 9.0%. That is as uncertain as the absorption near the edge.", "The shift exceeds the gap that it corrects, so the strength of the absorption near the edge is uncertain. Where that absorption is strong, the index is uncertain too, even at long wavelengths. In a magnet one shift for all transitions is crude, and those within an ion's own shell, which colour many such crystals, are missing.", "The remaining notes are on the crystal's structure and ground state.", "The crystal's relaxation began in space group P-3m1 with 14 atoms in the primitive cell, and didn't keep that symmetry.", "The magnetic order is undecided, since the lowest states are too close to rank with confidence.", "The gap depends on the order: in r²SCAN and on the same k-points, another state, with opposed spins and no net moment, has a gap that is 0.12 eV wider."]}, "run_times": {"this_property": ["HSE06 single point with band energies (14 atoms, 36 k-points, bands at 7 k-points, spin-polarised): 32 s on 16 vCPUs (AMD EPYC).", "r²SCAN single point with independent-particle optics (14 atoms, 180 k-points, 90-point k-mesh for the optics, 124 bands, k·p interpolation between the k-points, spin-polarised): 39 s on 16 vCPUs (AMD EPYC).", "r²SCAN single point with independent-particle optics (14 atoms, 180 k-points, 1 k-point for the optics, 39 empty bands, spin-polarised): 29 s on 16 vCPUs (AMD EPYC).", "Together these used 27 vCPU-minutes."]}}